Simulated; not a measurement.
{"formula": "InN", "space_group": "P6_3mc", "property": "the optical frequencies, with the atoms that move in each", "method": {"name": "lattice dynamics at Γ, starting from the crystal as relaxed in B3LYP", "program": "our DFT code", "run_in": "B3LYP", "as_run": ["Our DFT code calculated the vibrations at Γ by perturbation theory in B3LYP, for the relaxed crystal."], "in_general": "The harmonic frequencies at the zone centre of the primitive cell are calculated in the ground state's own method and magnetic order, for a metal or an insulator. They leave out the longitudinal shift, anharmonicity and the rest of the zone, so they can't show that a crystal is stable. Against 15 or more crystals' measurements, r²SCAN's and HSE06's highest frequency was typically 2 or 3% off, more if soft. Our DFT code gives the force constants, or VASP the forces on displaced atoms, from which our own scripts take them. The scripts impose the crystal's symmetry and the acoustic sum rule, and find the modes."}, "notes": ["Our DFT code calculated the vibrations at Γ by perturbation theory in B3LYP, for the relaxed crystal."], "values": {"lowest_optical_vibration_at_Γ_in_cm⁻¹": 92, "highest_vibration_at_Γ_without_the_longitudinal_shift_in_cm⁻¹": 568}, "structure": {"cell": {"a": 3.575, "c": 5.779}, "sites": [["In", "2b", "1/3", "2/3", 0], ["N", "2b", "1/3", "2/3", 0.3788]], "relaxed_in": "B3LYP", "starting_structure": "a measured one from the Crystallography Open Database"}, "notes_on_the_results": {"notes": ["Optical vibrations at Γ in cm⁻¹, each with the element that has the largest share of its kinetic energy: 92 (×2, 93% In), 224 (100% In), 428 (89% N), 455 (×2, 89% N), 470 (×2, 93% N), 568 (100% N).", "Each element's frequency in cm⁻¹, if one of its atoms moved in every primitive cell, all in step, with the other atoms held, as a root mean square over sites and directions: In 166 and N 459. That leaves out the forces between an atom and its own copies, the nearest 3.6 Å away, so an atom that moved alone could be far faster. The root mean square of all the frequencies at Γ, with the three acoustic ones as zero, is 345 cm⁻¹."]}, "run_times": {"this_calculation": ["Our DFT code, B3LYP DFPT Γ-point phonons with their ground state (4 atoms, 847 k-points): 3.4 min on 32 vCPUs (AMD EPYC)."]}}